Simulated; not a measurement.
{"series": "Adsorption of MeOH on α-Al₂O₃(0001), beyond DFT", "what_changes": "how the surface is ended", "about": "These values are gathered from the members' own records, and the series may have further members that aren't given here. A pair of members is compared in the methods that have both. The methods disagree on it if two put it in opposite orders, each by more than any stated margin, and it's otherwise too close to tell if one is within that margin. Signs are counted likewise. A percentage is null where the mean size is within the margin. Agreement between methods doesn't show that they're right.", "quantities": [{"quantity": "adsorption energy, in eV", "methods_and_checks": ["Plane-wave PAW DFT, with one adsorbate in a periodic slab's cell. A learned potential proposed the poses, r²SCAN+rVV10 relaxed the best, and the other functionals took its lowest structure, which they relaxed again on metals and left as it was elsewhere, so another form may be lower in them. Each value is for the lowest structure found in which the adsorbate stays whole, counted from the clean slab and the free adsorbate, and is negative for binding. A member that reacted in every start, or in effect in its lowest structure, is missing. Reactions weren't searched for and no barrier was calculated, so a member with no remark on a lower product may be only metastable too. Members can also differ in their cell, as each one's coverage shows, and unlike surfaces in their slab's thickness and in how fully they're ended. The methods beyond DFT are single points on r²SCAN+rVV10's structures. The RPA takes the whole slab and PBEsol's orbitals, and rSE adds renormalised single excitations. A CCSD(T)-corrected value is RPA+rSE's on the slab, or failing that r²SCAN+rVV10's, plus CCSD(T)'s difference from it on a capped cluster."], "members": [{"member": "bare α-Al₂O₃(0001)", "note": "0.7 per nm²; O bonded to the surface's Al at 1.90 Å; in RPA+rSE its class passed our check against measurements", "RPA+rSE": -1.59, "RPA": -1.49, "r²SCAN+rVV10": -1.62, "rev-vdW-DF2": -1.46, "RPBE-D3": -1.37, "HSE06-D3": -1.6, "ωB97M-V": -1.61}, {"member": "fluorinated α-Al₂O₃(0001), with 15.3 bridging F per nm²", "note": "0.7 per nm²; no bond to the surface; in r²SCAN+rVV10 its class is unchecked against measurements; in RPA+rSE its class is unchecked against measurements", "RPA+rSE": -0.22, "RPA": -0.16, "r²SCAN+rVV10": -0.25, "rev-vdW-DF2": -0.19, "RPBE-D3": -0.19, "HSE06-D3": -0.23, "ωB97M-V": -0.25}, {"member": "hydroxylated α-Al₂O₃(0001), with 15.3 bridging OH per nm²", "note": "0.7 per nm²; hydrogen-bonded; in r²SCAN+rVV10 its class is unchecked against measurements; in RPA+rSE its class is unchecked against measurements", "RPA+rSE": -0.67, "RPA": -0.54, "r²SCAN+rVV10": -0.73, "rev-vdW-DF2": -0.68, "RPBE-D3": -0.67, "HSE06-D3": -0.71, "ωB97M-V": -0.68}], "agreement": {"margin": 0.05, "all methods": {"on_each_member's_sign": {"agree": 3, "disagree": 0}, "on_each_pair's_order": {"agree": 3, "disagree": 0}}, "RPA against RPA+rSE": {"on_each_member's_sign": {"agree": 3, "disagree": 0}, "on_each_pair's_order": {"agree": 3, "disagree": 0}, "mean_difference": 0.0967, "mean_absolute_difference_as_percent_of_the_mean_size": 11.7, "mean_absolute_difference_in_changes_between_members_as_percent_of_their_mean_size": 5.1}, "r²SCAN+rVV10 against RPA+rSE": {"on_each_member's_sign": {"agree": 3, "disagree": 0}, "on_each_pair's_order": {"agree": 3, "disagree": 0}, "mean_difference": -0.04, "mean_absolute_difference_as_percent_of_the_mean_size": 4.8, "mean_absolute_difference_in_changes_between_members_as_percent_of_their_mean_size": 2.2}, "rev-vdW-DF2 against RPA+rSE": {"on_each_member's_sign": {"agree": 3, "disagree": 0}, "on_each_pair's_order": {"agree": 3, "disagree": 0}, "mean_difference": 0.05, "mean_absolute_difference_as_percent_of_the_mean_size": 6.9, "mean_absolute_difference_in_changes_between_members_as_percent_of_their_mean_size": 10.2}, "RPBE-D3 against RPA+rSE": {"on_each_member's_sign": {"agree": 3, "disagree": 0}, "on_each_pair's_order": {"agree": 3, "disagree": 0}, "mean_difference": 0.0833, "mean_absolute_difference_as_percent_of_the_mean_size": 10.1, "mean_absolute_difference_in_changes_between_members_as_percent_of_their_mean_size": 16.1}, "HSE06-D3 against RPA+rSE": {"on_each_member's_sign": {"agree": 3, "disagree": 0}, "on_each_pair's_order": {"agree": 3, "disagree": 0}, "mean_difference": -0.02, "mean_absolute_difference_as_percent_of_the_mean_size": 2.4, "mean_absolute_difference_in_changes_between_members_as_percent_of_their_mean_size": 2.2}, "ωB97M-V against RPA+rSE": {"on_each_member's_sign": {"agree": 3, "disagree": 0}, "on_each_pair's_order": {"agree": 3, "disagree": 0}, "mean_difference": -0.02, "mean_absolute_difference_as_percent_of_the_mean_size": 2.4, "mean_absolute_difference_in_changes_between_members_as_percent_of_their_mean_size": 1.5}}}]}